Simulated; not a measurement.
{"formula": "Cu", "space_group": "Fm-3m", "property": "relaxed structure and ground state", "method": {"name": "OFR2", "program": "VASP 6.6.1", "in_general": "The crystal is relaxed with density functional theory in VASP, a plane-wave PAW code, using OFR2, a meta-GGA functional that takes the density's Laplacian in place of the orbitals' kinetic energy, with spin. DFT starts from a learned potential's guess (PET-MAD or PET-OMat) where that lies near the starting structure, and from the starting structure too where the guess goes far. A few collinear magnetic orders are tried wherever a moment survives, and the relaxation keeps the starting symmetry unless such an order lowers it. All this is at 0 K, for perfectly ordered crystals, without zero-point energy, spin–orbit coupling, a Hubbard U or long-range dispersion forces. VASP gives the energies, forces and stresses, and our own optimiser moves the atoms and the cell, with the stress corrected for the finite cutoff. In our tests 14 of 17 magnets with up to four atoms gave a result, for 4 to 38 core-hours each, and most larger ones hadn't after three hours on 16 CPUs. Its stress missed its energy's slope by enough to move the volumes of elemental H, Mn and Fe by 4 to 5%, and its forces on Zr were noisy by up to 0.08 eV/Å. Two elements that it doesn't take here converged in it to energies that seem too low by over 0.1 eV per atom, and a compound could do the same."}, "structure": {"cell": {"a": 3.557}, "sites": [["Cu", "4a", 0, 0, 0]], "relaxed_in": "OFR2", "starting_structure": "a measured one from the Crystallography Open Database", "before_relaxation": {"space_group": "Fm-3m", "cell": {"a": 3.613}, "sites": [["Cu", "4a", 0, 0, 0]]}}, "values": {"volume_Å3_per_atom": 11.25, "density_g_per_cm3": 9.38, "formation_energy_eV_per_atom": 0.0, "band_gap_eV": 0.0, "magnetic_order": "none"}, "measured": ["Measured at 293 K: a = 3.613 Å (Suh et al., Journal of Materials Science, 1988; COD 9013014). The relaxed volume is 4.6% smaller."], "notes_on_the_results": {"notes": ["Relaxed Cu: space group Fm-3m, 1 atom in the primitive cell, 11.25 Å³ per atom, 9.38 g/cm³", "Neighbours: Cu has 12 Cu at 2.52 Å [cuboctahedron].", "Formation energy: 0.000 eV per atom, from fcc Cu (space group Fm-3m).", "Magnetism: no moments. No lower state came from starting with parallel spins.", "Band gap (OFR2): none, so it is a metal. The density of states at the Fermi level, averaged over about 0.1 eV, is 0.30 per eV per atom."]}, "run_times": {"this_calculation": ["VASP, OFR2 single point, 3 runs (1 atom, light settings): from 16 s (15×15×15 k-mesh, spin-polarised) to 21 s (7×7×7 k-mesh, spin-polarised) on 4 vCPUs, summing to 54 s.", "The learned potential PET-OMat, finite-difference Hessian to precondition DFT's relaxation, 2 runs (1 atom): 7 to 13 s each on 4 vCPUs.", "VASP, OFR2 relaxation, 2 runs (1 atom): 33 s (16×16×16 k-mesh, 2 steps) and 52 s (21×21×21 k-mesh, 3 steps) on 4 vCPUs (Intel Xeon).", "VASP, OFR2 single point with band energies (1 atom, 16×16×16 k-mesh, bands at 298 k-points): 36 s on 4 vCPUs (AMD EPYC).", "Together these used 13 vCPU-minutes."]}}